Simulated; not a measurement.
{"formula": "AgInTeS", "space_group": "Cc", "property": "point defect", "of": {"defect": "interstitial H"}, "method": {"name": "HSE06 supercell at one k-point, with the atoms held where r²SCAN+rVV10 left them after a search in PBEsol, and corrected for its size", "program": "VASP 6.6.1, with our DFT code for the band gap and the permittivities, and pydefect 0.10.1 for the correction", "known_error": "Hydrogen's levels were 0.09 eV from measured ones on average in eight semiconductors."}, "notes": ["Charges from +1 to −1 were calculated, in a supercell of 48 atoms whose images lie 11.4 Å apart. There, at one mean-value k-point, away from Γ, VASP relaxed twelve defect structures with PBEsol, and then, with r²SCAN+rVV10, the best at each charge that the defect held. A relaxation stops, often at its first step in the second functional, once it is predicted to gain under 4 meV more in the first or 8 meV in the second, and that gain is counted. One that runs out of steps may have up to 50 meV left. The size correction (after Kumagai and Oba) uses a static permittivity of 10.8 to 12.1 by axis.", "Only its likeliest places were calculated, so a lower one may have been missed. Only the nearest neighbours are listed, so longer bonds may be left out.", "A shallow level's depth isn't the hybrid's own, since the model takes its mass and permittivity from the study in r²SCAN.", "The remaining notes are on the crystal's structure and ground state.", "r²SCAN+rVV10 puts Cu's and Ag's filled d levels too high, so such a compound's gap is typically 0.6 to 1.1 eV too narrow, and can close."], "structure": {"cell": {"a": 8.691, "b": 8.729, "c": 7.32, "beta": 124.99}, "sites": [["Ag", "4a", 0, 0.1568, 0], ["In", "4a", 0.0345, 0.3861, 0.5001], ["Te", "4a", 0.1433, 0.1172, 0.7469], ["S", "4a", 0.1464, 0.3856, 0.2531]], "relaxed_in": "r²SCAN+rVV10", "starting_structure": "a calculated one from the Open Quantum Materials Database"}, "values": {"host_band_gap_eV": 1.15, "stable_charges": [1, 0], "transition_levels": [{"charges": "+1/0", "above_valence_band_eV": 1.14, "below_conduction_band_eV": 0.01, "kind": "shallow donor"}]}, "ground_state": {"method": "r²SCAN+rVV10", "program": "our DFT code", "energy_above_hull_meV_per_atom": 34, "magnetic_order": "none"}, "repeats": [{"of": "the study of a defect in HSE06", "report": ["Our DFT code repeated one HSE06 run for each charge that counts, on the structure that was picked from VASP's runs, with its own PAW files. Counting from the valence-band top, it has (+1/0) shallow, about 0.013 eV from the conduction-band bottom by a hydrogen-like model (shallow, about 0.012 eV from the conduction-band bottom by a hydrogen-like model). VASP's values are in brackets. Any hydrogen-like estimate comes from our DFT code's own mass. The gap, the step from the supercell's k-point to the true valence-band top and the permittivity weren't repeated. Our DFT code's orbitals weren't examined, so VASP's runs decide which states count. A shallow level is a hydrogen-like estimate, and the search for a deeper state wasn't repeated.", "VASP finds no acceptor level, and the states that our DFT code repeated give none."], "run_times": {"this_calculation": ["Our DFT code, HSE06 single point, 4 runs (1 k-point): from 90 s (48 atoms) to 5.5 min (49 atoms, spin-polarised) on 16 vCPUs (Intel Xeon), summing to 11 min.", "pydefect, finite-size charge corrections, 2 runs: 3 s each on 4 vCPUs (AMD EPYC).", "Our DFT code, r²SCAN+rVV10 single point with band energies (8 atoms, 80 k-points, bands at 26 k-points): 20 s on 4 vCPUs (Intel Xeon).", "Together these used 3.0 vCPU-hours."]}}], "notes_on_the_results": {"notes": ["VASP then ran HSE06 on three of the defect's structures and on the perfect cell, with the atoms held. Those are the states that were stable in r²SCAN or might become so, and the hybrid hasn't tested any other charge. The valence-band top is the perfect cell's highest level, moved by r²SCAN's step from its k-point to the true top, and the gap of 1.2 eV is HSE06's by our DFT code. These values leave out spin–orbit coupling, which narrows the ground state's gap by 0.05 eV.", "As the Fermi level rises through the gap, the defect's charge goes from +1 to 0. (+1/0) is shallow: no deeper state of its electron was found, and a hydrogen-like model with a calculated band mass of 0.12 free-electron masses binds it by roughly 0.012 eV. No negative state was found to be stable in the gap (though the crossing (+1/−1) lies only 0.10 eV inside the conduction band).", "Counting from the valence-band top, the study from r²SCAN+rVV10's energies, in the same gap, has (+1/−1) at 1.09 eV.", "At a charge of +1, it has 1 S at 1.38 Å, and one Ag atom has moved 1.0 Å away from it."]}, "run_times": {"this_property": ["Our DFT code, r²SCAN single point, 2 runs (8 atoms): 7 s (45 k-points) and 15 s (180 k-points) on 4 vCPUs (AMD EPYC).", "Our DFT code, r²SCAN single point with band energies (8 atoms, 5×5×5 k-mesh, bands at 171 k-points): 21 s on 16 vCPUs (AMD EPYC).", "Our DFT code, r²SCAN single point with band energies (8 atoms, 5×5×5 k-mesh, bands at 5 k-points): 23 s on 4 vCPUs (AMD EPYC).", "Our DFT code, HSE06 single point with band energies (8 atoms, 75 k-points, bands at 1 k-point): 2.2 min on 16 vCPUs (AMD EPYC).", "Our DFT code, HSE06 single point (8 atoms, 75 k-points): 1.8 min on 16 vCPUs (AMD EPYC).", "Our DFT code, r²SCAN single point with band energies (8 atoms, 80 k-points, bands at 4 k-points): 12 s on 4 vCPUs (AMD EPYC).", "Our DFT code, r²SCAN DFPT Γ-point phonons, permittivity and Born charges with their ground state (8 atoms, 180 k-points, further k-points of its own for the field's response): 2.6 min on 16 vCPUs (AMD EPYC).", "pydefect, finite-size charge corrections, 20 runs: 2 to 3 s each on 4 vCPUs, summing to 42 s.", "Its runs, timed or not, include those on the perfect crystal, and the semilocal search for the defect's structures."]}}